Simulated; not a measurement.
{"material": "amorphous Si₂₀Te₅₀S₃₀", "nominal_atomic_percent": {"S": 30.0, "Si": 20.0, "Te": 50.0}, "how_its_cells_were_made": "A learned potential (a NEP) cooled 6 melts of about 100 atoms (starting temperature 1200 K) at 0.7 K/ps, under 0.3 GPa, and another, PET-MAD, annealed them. VASP, in r²SCAN+rVV10 without spin, then relaxed each glass's atoms and volume at 0 K. The melts were cooled under a load, which was chosen to bring six trial glasses near their measured densities. So fast a quench leaves more disorder than a real glass has, and the composition may really crystallise or unmix.", "cell": "Number 6 of 6. One cell's values scatter about the glass's.", "atoms_in_the_cell": {"S": 30, "Si": 20, "Te": 50}, "structure": {"method": "A learned potential's quench, last relaxed in r²SCAN+rVV10 by our DFT code.", "cubic_cell_side_angstrom": 14.778, "positions_angstrom": {"S": [[12.16, 7.19, 13.24], [14.54, 1.27, 8.11], [3.54, 10.09, 12.75], [10.87, 12.17, 3.15], [7.71, 3.45, 12.45], [6.6, 8.95, 12.5], [13.43, 3.17, 10.94], [5.08, 4.04, 0.08], [8.22, 3.04, 1.09], [10.93, 3.93, 13.76], [1.57, 1.37, 10.8], [8.65, 6.46, 13.33], [10.85, 6.3, 1.44], [13.76, 10.38, 4.54], [0.93, 8.3, 14.29], [13.2, 13.88, 5.1], [1.5, 4.22, 8.77], [12.5, 9.62, 1.21], [12.79, 4.79, 7.93], [6.14, 0.77, 14.03], [5.33, 13.37, 4.89], [12.74, 8.18, 7.53], [12.88, 9.48, 10.88], [9.82, 9.6, 12.11], [4.28, 2.84, 11.95], [2.69, 5.79, 12.82], [10.76, 8.87, 3.83], [14.08, 12.81, 2.14], [14.27, 6.47, 10.3], [10.7, 6.79, 10.02]], "Si": [[9.13, 2.76, 13.94], [5.21, 9.66, 13.99], [14.29, 1.33, 10.25], [1.91, 10.2, 14.17], [6.47, 0.09, 3.97], [14.48, 12.4, 4.21], [2.53, 6.91, 14.67], [1.65, 2.06, 8.77], [3.38, 3.92, 13.58], [12.63, 9.92, 8.77], [12.11, 10.42, 3.17], [11.3, 8.18, 11.53], [8.47, 8.59, 13.44], [14.27, 4.5, 9.48], [12.39, 13.72, 3.11], [5.88, 2.77, 13.34], [6.94, 1.3, 1.18], [10.58, 6.03, 14.1], [12.6, 6.63, 8.99], [10.8, 8.43, 1.72]], "Te": [[2.05, 12.9, 4.83], [12.76, 0.19, 13.98], [8.58, 3.38, 8.58], [7.59, 1.7, 5.57], [9.42, 14.45, 6.11], [3.72, 13.09, 0.48], [9.73, 0.34, 13.62], [14.6, 11.43, 8.29], [6.48, 12.69, 10.99], [7.97, 6.8, 4.22], [0.91, 14.24, 13.79], [5.06, 9.61, 4.76], [2.41, 11.01, 1.7], [6.38, 4.7, 3.64], [6.32, 4.81, 9.45], [6.16, 11.72, 0.33], [8.08, 14.1, 2.18], [3.85, 13.68, 11.09], [9.88, 5.56, 5.89], [3.71, 1.35, 7.55], [8.58, 9.44, 1.01], [1.16, 2.96, 14.48], [4.72, 7.77, 0.81], [4.97, 1.7, 2.73], [10.25, 0.41, 10.59], [11.7, 1.04, 2.03], [1.05, 1.22, 1.89], [9.02, 9.41, 6.98], [1.93, 5.46, 1.85], [7.26, 13.43, 8.47], [5.68, 6.35, 7.29], [10.51, 3.34, 4.48], [10.97, 1.09, 7.86], [1.57, 10.16, 10.0], [13.35, 6.54, 4.35], [3.08, 8.28, 8.55], [13.01, 14.14, 11.12], [0.99, 6.56, 5.52], [0.15, 11.64, 13.11], [0.61, 2.78, 4.17], [7.44, 8.66, 9.14], [10.63, 11.34, 8.17], [5.16, 10.13, 9.26], [2.43, 7.75, 3.47], [2.79, 10.41, 6.08], [7.48, 1.14, 9.88], [3.17, 13.53, 8.47], [13.07, 3.96, 3.16], [6.96, 11.56, 5.56], [4.34, 4.63, 5.62]]}}, "density": {"method": "The volume that VASP's r²SCAN+rVV10 gave after the learned potential's quench.", "known_error": "It was about 4% under the measured density in 32 chalcogenide glasses and films.", "g_per_cm3": 4.07}, "thermal_conductivity": {"method": "Calculated by the harmonic theory of Allen and Feldman, in r²SCAN+rVV10 without spin, by our plane-wave PAW DFT code. That relaxed the cell's atoms again at its volume, to 0.003 eV/Å, and found its force constants by perturbation theory, at 300 eV and Γ. They were interpolated to 4×4×4 wavevectors, with the long-ranged forces of the Born charges. A mode's diffusivity sums its couplings to the others by the heat flux, and we gave that sum's delta function a Gaussian's standard deviation of 0.46 meV, which is four spacings of the lower half of the modes. The modes have Bose–Einstein statistics, and the structure is frozen at every temperature. Anharmonicity, the long free paths of sound waves, any electrons' heat and a film's interfaces are left out.", "known_error": "It usually reads low, and it failed its check on changes. For about 35 chalcogenide glasses and films at room temperature, it gave a median of about 0.75 of the measured value, and 0.6 to 1.15 for eight in ten. Most bulk selenides read about 0.7, as did Ge₂Sb₂Te₅, the best-measured film, while one laboratory's films and two Te-rich glasses mostly read high. It followed the changes among bulk Ge–Ga–Se glasses, but among like tellurides it did worse than assuming none. Other temperatures are unchecked, and many such glasses soften or crystallise below 600 K.", "at_300_k_w_per_m_k": 0.117, "along_x_y_and_z_at_300_k_w_per_m_k": [0.131, 0.123, 0.0964], "by_temperature_w_per_m_k": {"100 K": 0.105, "150 K": 0.111, "200 K": 0.114, "250 K": 0.116, "300 K": 0.117, "400 K": 0.118, "500 K": 0.119, "600 K": 0.119}}, "dielectric_response": {"method": "Perturbation theory in r²SCAN+rVV10 by our DFT code, on one shifted k-point, with the ions' part from the harmonic modes at Γ. One soft mode can dominate that part in a cell.", "known_error": "These weren't checked against measurements, and defect levels in a quenched cell's gap can inflate them. In 99 chalcogenide cells the electronic constant was a median 6% above that of a method in VASP, and the static one 9%.", "electronic_dielectric_constant": 8.92, "static_dielectric_constant": 15.2, "mean_born_charges_e": {"S": -1.63, "Si": 2.64, "Te": -0.08}}, "run_times": ["r²SCAN+rVV10 relaxation, perturbation theory with a field and Allen–Feldman sums in our DFT code (100 atoms): 802 s on 16 vCPUs (AMD EPYC)."]}